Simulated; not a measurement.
{"formula": "Rb2Na3InO4", "space_group": "Pnnm", "property": "refractive index and optical absorption", "method": {"name": "r²SCAN by independent particles, moved to HSE06's gap, without excitons, local fields, phonons or spin–orbit coupling", "program": "dft", "known_error": "In our tests on 54 crystals with direct gaps over 1.2 eV, it missed the refractive index measured below the gap by 3% on average, while Abbe numbers were about a quarter too high, and absorption near the edge was often only half the measured."}, "notes": ["The onsets share the error of HSE06's gap. In our tests on 31 oxides and halides of Zn, Cd, Ga, In, Ge, Sn or Sb, HSE06's gap was nearly always narrower than the measured one, by 0.55 eV on average.", "The remaining notes are on the crystal's structure and ground state.", "The gap in r²SCAN is typically 20 to 30% too narrow, by our tests."], "values": {"refractive_index_at_long_wavelengths": 1.71, "electronic_permittivity": 2.94, "refractive_index_at_589_nm": 1.76, "refractive_index_at_589_nm_by_polarisation": {"along a": 1.77, "along b": 1.75, "along c": 1.76}, "birefringence_at_long_wavelengths": 0.014, "birefringence_at_589_nm": 0.014, "abbe_number": 19, "onset_of_direct_absorption_at_1_per_μm_eV": 3.53, "onset_above_band_gap_eV": 0.04, "onset_of_direct_absorption_at_10_per_μm_eV": 4.12, "direct_absorption_at_589_nm_per_μm": 0, "efficiency_of_an_ideal_solar_cell_0.5_μm_thick_by_direct_absorption_percent": 1.2}, "structure": {"cell": {"a": 9.608, "b": 9.785, "c": 7.424}, "sites": [["Rb", "4e", 0, 0, 0.2451], ["Rb", "4g", 0.2668, 0.2575, 0], ["Na", "4g", 0.2642, 0.9175, 0], ["Na", "8h", 0.0183, 0.3532, 0.2493], ["In", "4g", 0.2229, 0.6273, 0], ["O", "4g", 0.0629, 0.7741, 0], ["O", "4g", 0.4169, 0.7248, 0], ["O", "8h", 0.1925, 0.5175, 0.2351]], "relaxed_in": "r²SCAN", "starting_structure": "a calculated one from the Materials Project"}, "ground_state": {"method": "r²SCAN", "program": "dft", "energy_above_hull_meV_per_atom": 0, "magnetic_order": "none"}, "notes_on_the_results": {"notes": ["Every transition is moved up by 0.91 eV, which makes the least direct gap 3.49 eV, as in HSE06. That is also its band gap.", "The transition across r²SCAN's least direct gap, at Γ, is allowed: its Kane energy 2|p|²/m is 1.97 eV, as a mean over polarisations (0.00 along a, 3.7 along b and 2.2 along c). That is summed over the 3 transitions within about 0.03 eV of the lowest. Another strong transition lies only 0.09 eV higher, and isn't counted.", "Some polarisation reaches 1 per μm at 3.50 eV, and at 3.58 eV all of them do, a spread of 0.08 eV. By axis, it is first reached at 3.58 eV along a, 3.50 eV along b and 3.54 eV along c.", "Up to 10 eV, the mean ε₂, smoothed by 0.1 eV, has peaks of 1.8 at 5.8 eV and 2.7 at 8.2 eV."]}, "run_times": {"this_property": ["HSE06 single point with band energies (40 atoms, 3×3×3 k-mesh, bands at 7 k-points): 49 s on 32 vCPUs (AMD EPYC).", "r²SCAN single point with independent-particle optics (40 atoms, 24 k-points, 12-point k-mesh for the optics, 303 bands, k·p interpolation between the k-points): 3.3 min on 4 vCPUs (AMD EPYC).", "r²SCAN single point with independent-particle optics (40 atoms, 24 k-points, 1 k-point for the optics, 68 empty bands): 26 s on 16 vCPUs (AMD EPYC).", "Together these used 46 vCPU-minutes."]}}